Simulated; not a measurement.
{"formula": "MnFe2O4", "space_group": "Fd-3m", "property": "relaxed structure and ground state", "method": {"name": "r²SCAN+rVV10", "program": "dft", "in_general": "The crystal is relaxed with density functional theory in a plane-wave PAW code, using r²SCAN+rVV10, with spin. That is r²SCAN, a meta-GGA functional, with the nonlocal rVV10 term for dispersion forces. DFT starts from a learned potential's guess (PET-MAD or PET-OMat) where that lies near the starting structure, and from the starting structure too where the guess goes far. A few collinear magnetic orders are tried wherever a moment survives, and the relaxation keeps the starting symmetry unless such an order lowers it. All this is at 0 K, for perfectly ordered crystals, without zero-point energy, spin–orbit coupling or a Hubbard U.", "caveats": ["The ground state's runs didn't search the filling of the open d or f shell, so a state of lower energy, perhaps with a gap, may have been missed.", "It is calculated as a normal spinel, with all the Mn on the tetrahedral sites. Real samples are partly inverted."]}, "structure": {"origin_choice": 2, "cell": {"a": 8.434}, "sites": [["Mn", "8a", 0.125, 0.125, 0.125], ["Fe", "16d", 0.5, 0.5, 0.5], ["O", "32e", 0.259, 0.259, 0.259]], "relaxed_in": "r²SCAN+rVV10", "starting_structure": "a measured one from the Crystallography Open Database", "before_relaxation": {"space_group": "Fd-3m", "origin_choice": 2, "cell": {"a": 8.498}, "sites": [["Mn", "8a", 0.125, 0.125, 0.125], ["Fe", "16d", 0.5, 0.5, 0.5], ["O", "32e", 0.2639, 0.2639, 0.2639]]}}, "values": {"volume_Å3_per_atom": 10.71, "density_g_per_cm3": 5.11, "formation_energy_eV_per_atom": -1.826, "cohesive_energy_eV_per_atom": 5.36, "band_gap_eV": 0.0, "magnetic_order": "ferrimagnetic", "net_spin_moment_μB_per_formula_unit": 5.0, "largest_atomic_spin_moment_μB": 3.86}, "measured": ["The calculation began from the structure of COD 1528316 (Antic et al., The Journal of Physical Chemistry B, 2004)."], "notes_on_the_results": {"notes": ["Relaxed MnFe₂O₄: space group Fd-3m, 14 atoms in the primitive cell, 10.71 Å³ per atom, 5.11 g/cm³", "Neighbours: Mn has 4 O at 1.96 Å [MnO₄ tetrahedron]. Fe has 6 O at 2.04 Å [FeO₆ octahedron, angles 86 to 94°]. O has 1 Mn at 1.96 Å and 3 Fe at 2.04 Å. The shortest Fe–Fe distance is 2.98 Å, Mn–Fe 3.50 Å and Mn–Mn 3.65 Å.", "Formation energy: −1.826 eV per atom, from antiferromagnetic δ-Mn (space group Im-3m, lower in r²SCAN+rVV10 than its usual form), ferromagnetic bcc Fe (space group Im-3m) and O₂ molecules.", "Cohesive energy: 5.36 eV per atom, from free atoms. The elements' own are Mn 3.46, Fe 4.92, O 2.85. The calculated values leave out spin–orbit coupling.", "Magnetism: ferrimagnetic, with a net moment of 5.00 μB per formula unit (μ₀M = 0.777 T). Spins are parallel out to 2.98 Å, and opposed in all of the Fe–Mn pairs at 3.50 Å and in none of the Mn–Mn pairs at 3.65 Å. The moments within atomic spheres, whose radii are about 0.4 of each atom's shortest bond and so grow with it, are Mn −3.65, Fe 3.86, O 0.26 μB.", "This is the lowest state found from ten collinear starts. On the structure relaxed from parallel spins, rougher runs with fewer k-points give the states these energies in meV per Mn or Fe atom, by the share of pairs that are opposed: this order (none of Fe–Fe at 3.02 Å, all of Fe–Mn at 3.54 Å and none of Mn–Mn at 3.70 Å), −251; half of Fe–Fe at 3.02 Å, 3/4 of Fe–Mn at 3.54 Å and none of Mn–Mn at 3.70 Å, −206; 2/3 of Fe–Fe at 3.02 Å, half of Fe–Mn at 3.54 Å and half of Mn–Mn at 3.70 Å, −166; parallel, 0. With each relaxed and with the full k-points, this state lies 299 meV per Mn or Fe atom below parallel spins. The list leaves out further states, from −162 up.", "Band gap (r²SCAN+rVV10): none, as the valence and conduction bands overlap, by at least 0.04 eV. The density of states at the Fermi level, averaged over about 0.1 eV, is 0.04 per eV per atom. Its spin polarisation is 100%, in favour of the minority spin. It is a half-metal: the majority spin has a gap of 3.86 eV, with the Fermi level 0.85 eV above the gap's lower edge."]}, "run_times": {"this_calculation": ["r²SCAN+rVV10 single point, 10 runs (14 atoms, spin-polarised): from 11 s to 41 s (both of those: 5×5×5 k-mesh, light settings) on 4 vCPUs, summing to 3.5 min.", "r²SCAN+rVV10 single point, 4 runs (spin-polarised): from 13 s (28 atoms, 64 k-points, light settings) to 32 s (14 atoms, 9×9×9 k-mesh) on 16 vCPUs (Intel Xeon), summing to 93 s.", "r²SCAN+rVV10 relaxation, 3 runs (14 atoms, spin-polarised): from 12 s (7×7×7 k-mesh, 2 steps) to 67 s (5×5×5 k-mesh, 6 steps) on 16 vCPUs (Intel Xeon), summing to 1.8 min.", "r²SCAN+rVV10 single point with band energies, 3 runs (14 atoms, 9×9×9 k-mesh, spin-polarised): from 24 s (bands at 178 k-points) to 35 s (bands at 8 k-points) on 16 vCPUs (Intel Xeon), summing to 91 s.", "Together these used 93 vCPU-minutes."]}}